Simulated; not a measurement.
{"formula": "Ag2CdSnS4", "space_group": "Pmn2_1", "property": "band gap's change with temperature", "method": {"name": "the non-adiabatic theory of Allen, Heine and Cardona, with r²SCAN's electrons and harmonic phonons from displaced atoms in a supercell", "program": "VASP 6.6.1, with our DFT code for the Born charges, the electronic permittivity and the expansion's effect on the gap; UPET 0.3.1 for the learned potentials; phonopy 4.13.0 to test the phonons; and our own scripts for the force constants, the longest polar waves, Fröhlich's estimate and the expansion", "known_error": "In our tests on tetrahedral group IV, III–V and II–VI semiconductors, 12 slopes near 300 K were typically 12% off measurement, mostly too gentle, and 15 zero-point shifts 40% off (most against the values in Miglio et al., arXiv:2011.12765), mostly too large in size, but other crystals may err far more: in LiH the method missed nearly all of the gap's measured fall from 0 to 300 K."}, "notes": ["Each shift, and each change of the cell, is from the static crystal, whose atoms are at rest. A band edge's shift is positive upward in energy. The edges' wave vectors are the ground state's, and a real or warm crystal may order its valleys otherwise. Excitons, spin–orbit coupling and the phonons' anharmonicity are left out.", "The thermal expansion is by the quasi-harmonic approximation to first order, in the learned potential PET-OMAD, on a structure that the potential relaxed and DFT didn't. Its strains are put on the cell that is given, and DFT gives their effect on the gap.", "Such potentials' expansions are typically 10 to 20% off measurement, and sometimes far more, and they often err on which axis expands more.", "The phonons were calculated in one supercell, of 64 atoms and with one wave vector for its electrons, and interpolated to a mesh of 10×10×12, with a correction for longer polar waves.", "The interpolation has the atoms' dipoles but not their quadrupoles, which overstates the piezoelectric coupling to sound, and can steepen the gap's fall by a few hundredths of a meV/K.", "The vibrations are calculated without rVV10, in the cell that was relaxed with it.", "Fröhlich's binding, αħω, is what the field of the polar phonons alone would give a carrier at its band edge, and is only for comparison. Its mass is the square of the mean of √m over directions and over the edge's bands, a polar phonon's energy from the edge.", "The remaining notes are on the crystal's structure and ground state.", "r²SCAN+rVV10 puts Cu's and Ag's filled d levels too high, so such a compound's gap is typically 0.6 to 1.1 eV too narrow, and can close."], "caution": "Some of these results are doubtful; see the notes after them.", "structure": {"cell": {"a": 7.993, "b": 7.169, "c": 6.752}, "sites": [["Ag", "4b", 0.2461, 0.1727, 0], ["Cd", "2a", 0, 0.3463, 0.4821], ["Sn", "2a", 0, 0.6691, 0.9857], ["S", "2a", 0, 0.3555, 0.8596], ["S", "2a", 0, 0.6725, 0.3424], ["S", "4b", 0.2433, 0.838, 0.8715]], "relaxed_in": "r²SCAN+rVV10", "starting_structure": "a calculated one from the Open Quantum Materials Database"}, "values": {"slope_at_300_K_meV_per_K": null, "zero_point_shift_meV": null, "shift_at_300_K_meV": null, "change_from_0_to_300_K_meV": null, "band_gap_at_300_K_in_r²SCAN+rVV10_eV": null, "by_vibrations_at_a_fixed_lattice": {"slope_at_300_K_meV_per_K": -0.1, "zero_point_shift_meV": -69, "shift_at_300_K_meV": -74}, "valence_edge_at_a_fixed_lattice": {"at": "Γ", "slope_at_300_K_meV_per_K": -0.01, "zero_point_shift_meV": 35, "shift_at_300_K_meV": 20}, "conduction_edge_at_a_fixed_lattice": {"at": "Γ", "slope_at_300_K_meV_per_K": -0.11, "zero_point_shift_meV": -33, "shift_at_300_K_meV": -54}, "frohlich_coupling": {"hole": 0.85, "electron": 0.37}, "frohlich_binding_meV": {"hole": 26, "electron": 11}, "frohlich_mass_m_e": {"hole": 0.81, "electron": 0.14}, "mean_electronic_permittivity": 6.6, "mean_static_permittivity": 9.4, "mean_polar_phonon_meV": 31, "mean_phonon_meV": 21, "rms_displacement_along_one_axis_pm": {"S": {"0 K": 5.6, "300 K": 13.9}, "Ag": {"0 K": 5.8, "300 K": 19.6}, "Cd": {"0 K": 4.9, "300 K": 15.1}, "Sn": {"0 K": 4.1, "300 K": 11.7}}}, "ground_state": {"method": "r²SCAN+rVV10", "program": "our DFT code", "energy_above_hull_meV_per_atom": 8, "band_gap_eV": 0.71, "band_gap_with_spin_orbit_eV": 0.71, "magnetic_order": "none"}, "notes_on_the_results": {"notes": ["The expansion changes the volume by +0.59% at 0 K and +1.07% at 300 K, by which temperature it has changed a by −0.09%, b by +0.65% and c by +0.51%.", "That would move the gap by −8 meV at 0 K and −14 meV at 300 K, with a slope of −0.036 meV/K.", "A check by a second learned potential gave no usable result.", "With that expansion the gap's shifts at 0 and 300 K would be −77 and −88 meV, with a slope of −0.141 meV/K. Those totals are too unsure to be among the values, and the shifts at a fixed lattice aren't those of a real crystal.", "Halving that mesh moves the shifts at 0 and 300 K by 14 and 5 meV, and the slope by 0.04 meV/K.", "Ag moves so far that anharmonicity, which is left out, probably matters at 300 K.", "In VASP's runs for the vibrations, the gap between the wave vectors of the ground state's edges is 0.75 eV before any shift.", "The real gap of some compounds of Ag or divalent Sn widens with warming. If this is such a crystal, even the slope's sign may be wrong. After our tests, and with our DFT code, this method gave PbTe +0.03 meV/K in all and −0.08 at a fixed lattice, against a measured +0.3 to +0.5 (quoted in arXiv:1809.02643)."]}, "run_times": {"this_property": ["Our DFT code, r²SCAN single point (16 atoms, 96 k-points): 34 s on 4 vCPUs (AMD EPYC).", "Our DFT code, r²SCAN DFPT permittivity and Born charges with their ground state (16 atoms, 96 k-points, further k-points of its own for the field's response): 2.0 min on 16 vCPUs (AMD EPYC).", "The learned potential PET-OMAD, relaxation, and quasi-harmonic phonons in supercells (16-atom unit cell): 3.6 min on 4 vCPUs (AMD EPYC).", "Our DFT code, r²SCAN+rVV10 single point, 4 runs (16 atoms, 96 k-points): 17 to 38 s each on 4 vCPUs (AMD EPYC), summing to 89 s.", "Our DFT code, r²SCAN+rVV10 single point with band energies, 4 runs (16 atoms, 72 k-points, bands at 46 k-points): 16 to 20 s each on 16 vCPUs (AMD EPYC), summing to 72 s.", "The learned potential PET-MAD, relaxation, and quasi-harmonic phonons in supercells (16-atom unit cell): 5.0 min on 4 vCPUs (AMD EPYC)."]}}